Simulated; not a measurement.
{"material": "amorphous SiZrO₄ on GaSb", "family": "amorphous insulators on silicon, germanium and other cubic channels", "design": {"channel": "GaSb", "host": "Si", "guest": "Zr", "share": 0.5, "nitrogen": 0}, "what": "one periodic stack of amorphous SiZrO₄ and GaSb(001), with two interfaces", "formula": "Ga48Zr27O120Sb40Si27", "method": "A stack is periodic, with two abrupt interfaces on GaSb(001), and has no native oxide, interlayer, hydrogen or fixed charge. Both of the channel's faces end in Ga. The insulator has just enough extra anions to take the electrons of the faces' cut bonds. The insulator was melted and quenched between the faces by the learned potential PET-MAD, with every mass set to 25 u, under restraints that keep the channel whole, its back bonds free of anions, the anions apart and the film unpolarised. Then r²SCAN relaxed it for up to about eight steps at one k-point, with the channel's inner planes held, and lined up the two sides by the potentials at their atoms. The insulator's edges are medians over 6 cells of the glass alone, which PET-MAD quenched and r²SCAN relaxed. They are from PBE0 with 1/ε∞ of exact exchange, in one snapshot of PET-MAD's zero-point and 300 K vibrations. The channel's edges are HSE06's at r²SCAN's lattice, with the valence edge raised as spin–orbit coupling raises r²SCAN's. The code is our DFT code, but for the channel's lattice and spin–orbit shift and the glass's ε∞, which are VASP's.", "check_against_measurements": {"summary": "This method failed its check, against internal photoemission from one group on 12 channels and photoemission from seven groups on silicon. Between channels, a change in the insulator's conduction edge over the channel's valence edge was 0.68 eV off (root mean square), where 0.5 was allowed and predicting no change gives 0.70. A change of insulator was 0.69 eV off for electrons, against 0.64, and 0.87 for holes, against 0.92. Without silica, both were about twice as far off as predicting no change. Against internal photoemission, the conduction edges of insulators other than silica lay 0.5 eV too low on silicon, on average, and 0.5 eV too high on germanium. Barriers for holes were 0.7 eV too high on average, and Al₂O₃'s and HfO₂'s on silicon 0.9 to 2.3 eV too high. Nine of the alloy channels weren't compared, SiGe among them. The channel's gap, which the barrier for electrons subtracts, is unchecked, as are the density, the permittivity and the bonds.", "properties": {}}, "caveats": ["The potential feels no long-range field, and it sets where the ions near the interface end up, and so the interface's dipole. Melting eight pairs again in r²SCAN moved their mean barriers by up to 0.7 eV, and the standard errors leave that out.", "A stack has a gap if r²SCAN gives it over 0.3 eV at its one k-point. The others are averaged in, and the mean is unsound if they are the majority.", "By our own rule, a cell is partly crystallised if its cations' strongest Bragg peak is over half a perfect crystal's. Glassy ones have 0.15 to 0.4 of it, and some lie between.", "The hybrid's gaps of these glasses can miss those of real films by about 2 eV either way. Silica's is 9.9 eV against a measured 8.9 (Afanas'ev and Stesmans, 2000)."], "this_stack": {"electron_barrier_ev": 2.786, "hole_barrier_ev": 4.007, "r2scan_gap_at_one_k_point_ev": 1.072}, "mean_of_all_stacks": {"electron_barrier_ev": 2.404, "hole_barrier_ev": 4.388, "percent_with_a_gap": 100.0}, "partly_crystallised": false, "strongest_bragg_peak_of_the_cations": 0.173, "mean_atom_of_the_channel_faces": {"bonds_to_insulator_anions": 1.812, "bonds_to_insulator_cations": 0.062, "bonds_along_the_face": 0.0, "share_with_under_four_bonds": 0.25}, "largest_force_left_ev_angstrom": 0.107, "quench_ps": 13.8, "structure_from_learned_potential": {"lattice_angstrom": [[12.272, 0.0, 0.0], [0.0, 12.272, 0.0], [0.0, 0.0, 35.174]], "sites_fractional": [["Ga", 0.0062, 0.0466, 0.4399], ["Ga", 0.2264, 0.2376, 0.4364], ["Ga", 0.9764, 0.5119, 0.4383], ["Ga", 0.2567, 0.7441, 0.4186], ["Ga", 0.5565, 0.0412, 0.4396], ["Ga", 0.7572, 0.2341, 0.4219], ["Ga", 0.6005, 0.4832, 0.4515], ["Ga", 0.6739, 0.7489, 0.4424], ["Sb", 0.1205, 0.3885, 0.3956], ["Sb", 0.3789, 0.1266, 0.3976], ["Sb", 0.1182, 0.8904, 0.3952], ["Sb", 0.3972, 0.6061, 0.3934], ["Sb", 0.632, 0.3765, 0.3892], ["Sb", 0.8909, 0.1197, 0.3824], ["Sb", 0.611, 0.8843, 0.3898], ["Sb", 0.8582, 0.6475, 0.3976], ["Ga", 0.0103, 0.2616, 0.3472], ["Ga", 0.253, 0.0035, 0.3507], ["Ga", 0.999, 0.7526, 0.3512], ["Ga", 0.254, 0.5063, 0.3497], ["Ga", 0.4922, 0.2488, 0.3497], ["Ga", 0.75, 0.9953, 0.3472], ["Ga", 0.4922, 0.7447, 0.3478], ["Ga", 0.7591, 0.5101, 0.3494], ["Sb", 0.125, 0.125, 0.3053], ["Sb", 0.375, 0.375, 0.3053], ["Sb", 0.125, 0.625, 0.3053], ["Sb", 0.375, 0.875, 0.3053], ["Sb", 0.625, 0.125, 0.3053], ["Sb", 0.875, 0.375, 0.3053], ["Sb", 0.625, 0.625, 0.3053], ["Sb", 0.875, 0.875, 0.3053], ["Ga", 0.0, 0.0, 0.2617], ["Ga", 0.25, 0.25, 0.2617], ["Ga", 0.0, 0.5, 0.2617], ["Ga", 0.25, 0.75, 0.2617], ["Ga", 0.5, 0.0, 0.2617], ["Ga", 0.75, 0.25, 0.2617], ["Ga", 0.5, 0.5, 0.2617], ["Ga", 0.75, 0.75, 0.2617], ["Sb", 0.125, 0.375, 0.2181], ["Sb", 0.375, 0.125, 0.2181], ["Sb", 0.125, 0.875, 0.2181], ["Sb", 0.375, 0.625, 0.2181], ["Sb", 0.625, 0.375, 0.2181], ["Sb", 0.875, 0.125, 0.2181], ["Sb", 0.625, 0.875, 0.2181], ["Sb", 0.875, 0.625, 0.2181], ["Ga", 0.0, 0.25, 0.1744], ["Ga", 0.25, 0.0, 0.1744], ["Ga", 0.0, 0.75, 0.1744], ["Ga", 0.25, 0.5, 0.1744], ["Ga", 0.5, 0.25, 0.1744], ["Ga", 0.75, 0.0, 0.1744], ["Ga", 0.5, 0.75, 0.1744], ["Ga", 0.75, 0.5, 0.1744], ["Sb", 0.125, 0.125, 0.1308], ["Sb", 0.375, 0.375, 0.1308], ["Sb", 0.125, 0.625, 0.1308], ["Sb", 0.375, 0.875, 0.1308], ["Sb", 0.625, 0.125, 0.1308], ["Sb", 0.875, 0.375, 0.1308], ["Sb", 0.625, 0.625, 0.1308], ["Sb", 0.875, 0.875, 0.1308], ["Ga", 0.9991, 0.0025, 0.087], ["Ga", 0.2552, 0.2439, 0.0853], ["Ga", 0.006, 0.4989, 0.0869], ["Ga", 0.2514, 0.7464, 0.0883], ["Ga", 0.497, 0.0025, 0.0853], ["Ga", 0.7554, 0.2431, 0.0886], ["Ga", 0.494, 0.5067, 0.0856], ["Ga", 0.7411, 0.7559, 0.0849], ["Sb", 0.1353, 0.3762, 0.0439], ["Sb", 0.3882, 0.129, 0.0353], ["Sb", 0.1408, 0.8824, 0.0454], ["Sb", 0.3634, 0.6282, 0.0405], ["Sb", 0.6255, 0.367, 0.0478], ["Sb", 0.8694, 0.1175, 0.0429], ["Sb", 0.6061, 0.8732, 0.0396], ["Sb", 0.8772, 0.6263, 0.0435], ["Ga", 0.9892, 0.2628, 0.0065], ["Ga", 0.2859, 0.97, 0.9953], ["Ga", 0.9949, 0.7746, 0.0078], ["Ga", 0.2938, 0.4581, 0.9964], ["Ga", 0.5511, 0.2372, 0.992], ["Ga", 0.7153, 0.0176, 0.9986], ["Ga", 0.4643, 0.7612, 0.9906], ["Ga", 0.7814, 0.4595, 0.0089], ["Si", 0.0026, 0.9051, 0.6931], ["Zr", 0.5032, 0.0903, 0.5383], ["O", 0.8679, 0.4125, 0.5407], ["O", 0.2719, 0.0288, 0.8111], ["O", 0.2009, 0.8286, 0.8787], ["O", 0.6727, 0.5139, 0.829], ["Zr", 0.8858, 0.3473, 0.7613], ["O", 0.7954, 0.0399, 0.5426], ["O", 0.0796, 0.4351, 0.62], ["O", 0.1621, 0.354, 0.7694], ["O", 0.4023, 0.0327, 0.8863], ["Si", 0.6341, 0.4579, 0.7896], ["Zr", 0.5616, 0.8317, 0.6028], ["O", 0.9736, 0.8419, 0.9641], ["O", 0.4216, 0.2101, 0.8224], ["O", 0.0511, 0.202, 0.965], ["O", 0.917, 0.0148, 0.4799], ["O", 0.6498, 0.7524, 0.5507], ["Zr", 0.9615, 0.5469, 0.6284], ["O", 0.2135, 0.0109, 0.9509], ["O", 0.8116, 0.2046, 0.9129], ["O", 0.9449, 0.4857, 0.9107], ["O", 0.6782, 0.7378, 0.7908], ["O", 0.6922, 0.7862, 0.7085], ["Zr", 0.2054, 0.7782, 0.7492], ["O", 0.1831, 0.0903, 0.6082], ["O", 0.5976, 0.1212, 0.5858], ["O", 0.1991, 0.7054, 0.5469], ["Si", 0.0485, 0.482, 0.8822], ["O", 0.8371, 0.7259, 0.8396], ["O", 0.2801, 0.7778, 0.8077], ["Si", 0.8875, 0.9952, 0.8185], ["O", 0.7375, 0.4022, 0.7684], ["Zr", 0.1232, 0.1339, 0.9226], ["O", 0.9852, 0.0063, 0.7217], ["O", 0.8996, 0.7053, 0.6116], ["Zr", 0.787, 0.7472, 0.666], ["O", 0.1175, 0.6704, 0.6247], ["O", 0.8334, 0.4597, 0.6111], ["O", 0.479, 0.69, 0.8168], ["Zr", 0.2659, 0.0307, 0.7506], ["O", 0.2525, 0.7049, 0.6861], ["O", 0.2724, 0.432, 0.5808], ["Zr", 0.7974, 0.7877, 0.5762], ["O", 0.2487, 0.3011, 0.6399], ["O", 0.5503, 0.5043, 0.8944], ["Si", 0.261, 0.5446, 0.8664], ["O", 0.074, 0.3932, 0.5214], ["O", 0.81, 0.2508, 0.59], ["Zr", 0.3194, 0.6676, 0.5128], ["O", 0.1215, 0.8893, 0.5901], ["Si", 0.8871, 0.1056, 0.8929], ["O", 0.6423, 0.844, 0.4821], ["O", 0.8701, 0.6128, 0.6809], ["O", 0.18, 0.2248, 0.8294], ["O", 0.9012, 0.0851, 0.7851], ["O", 0.7321, 0.3994, 0.8883], ["Zr", 0.7966, 0.1397, 0.4954], ["O", 0.4242, 0.7616, 0.6182], ["O", 0.2246, 0.4028, 0.9553], ["Si", 0.5465, 0.2398, 0.8136], ["Si", 0.7637, 0.741, 0.878], ["O", 0.257, 0.2304, 0.9074], ["O", 0.648, 0.1317, 0.9746], ["O", 0.4686, 0.2865, 0.5404], ["O", 0.1904, 0.0313, 0.8786], ["O", 0.9857, 0.2946, 0.8009], ["O", 0.9975, 0.5752, 0.5618], ["O", 0.8423, 0.7981, 0.9088], ["O", 0.0029, 0.1597, 0.8856], ["Si", 0.5814, 0.8432, 0.7227], ["O", 0.9385, 0.0457, 0.597], ["O", 0.0841, 0.9547, 0.6614], ["O", 0.4147, 0.8348, 0.8682], ["O", 0.3689, 0.8642, 0.9658], ["O", 0.1203, 0.6343, 0.7601], ["O", 0.6899, 0.111, 0.4465], ["O", 0.5174, 0.9679, 0.6263], ["Si", 0.2301, 0.3618, 0.9123], ["Zr", 0.3016, 0.1558, 0.6528], ["Zr", 0.7804, 0.0934, 0.6001], ["O", 0.4603, 0.7485, 0.5135], ["O", 0.1022, 0.1583, 0.456], ["O", 0.3406, 0.6462, 0.8698], ["O", 0.4915, 0.0503, 0.4852], ["O", 0.2385, 0.523, 0.822], ["Zr", 0.5517, 0.5002, 0.9506], ["Si", 0.9746, 0.1112, 0.7482], ["O", 0.0718, 0.5716, 0.6832], ["O", 0.5601, 0.3004, 0.9435], ["Zr", 0.3206, 0.3672, 0.5323], ["O", 0.5961, 0.1575, 0.7809], ["O", 0.2557, 0.1245, 0.7032], ["O", 0.9395, 0.8329, 0.5482], ["O", 0.5097, 0.7589, 0.7488], ["O", 0.3484, 0.0771, 0.5583], ["O", 0.4613, 0.1604, 0.6466], ["O", 0.5044, 0.8537, 0.6859], ["Si", 0.5421, 0.0378, 0.7727], ["O", 0.7304, 0.6182, 0.8909], ["O", 0.5276, 0.655, 0.9622], ["O", 0.7679, 0.9146, 0.9665], ["O", 0.8919, 0.867, 0.6735], ["Zr", 0.0674, 0.7347, 0.5746], ["O", 0.1008, 0.142, 0.7642], ["Zr", 0.2994, 0.9192, 0.9086], ["Si", 0.374, 0.7383, 0.8391], ["Si", 0.5716, 0.816, 0.5194], ["O", 0.6806, 0.7286, 0.6236], ["O", 0.5418, 0.977, 0.8137], ["Si", 0.8705, 0.8891, 0.9403], ["O", 0.1459, 0.5711, 0.8887], ["O", 0.9487, 0.177, 0.5246], ["O", 0.5815, 0.4015, 0.4925], ["O", 0.8109, 0.9021, 0.8001], ["O", 0.7408, 0.9139, 0.6008], ["O", 0.2086, 0.2395, 0.5551], ["Si", 0.212, 0.4178, 0.6215], ["Zr", 0.5504, 0.9376, 0.8668], ["O", 0.2532, 0.2886, 0.485], ["O", 0.5473, 0.3629, 0.7972], ["O", 0.3119, 0.4355, 0.8866], ["O", 0.4217, 0.055, 0.7552], ["Zr", 0.1614, 0.9175, 0.833], ["O", 0.5791, 0.5588, 0.7665], ["O", 0.6197, 0.0414, 0.9022], ["Zr", 0.0923, 0.2337, 0.511], ["O", 0.7221, 0.4736, 0.9599], ["O", 0.4367, 0.4409, 0.9841], ["Si", 0.5642, 0.091, 0.6304], ["O", 0.9632, 0.4859, 0.7521], ["O", 0.2978, 0.888, 0.7211], ["O", 0.6665, 0.3836, 0.5619], ["Zr", 0.6404, 0.1957, 0.9077], ["Si", 0.6688, 0.5105, 0.8746], ["O", 0.0026, 0.9461, 0.8326], ["Zr", 0.3065, 0.1426, 0.8522], ["Si", 0.9764, 0.4808, 0.5289], ["Si", 0.1112, 0.2519, 0.7926], ["O", 0.9222, 0.219, 0.7287], ["O", 0.3454, 0.5097, 0.5089], ["O", 0.54, 0.9208, 0.5474], ["O", 0.9591, 0.5409, 0.4877], ["O", 0.245, 0.7169, 0.4678], ["O", 0.8361, 0.2702, 0.4644], ["O", 0.0141, 0.4915, 0.8381], ["O", 0.2577, 0.5172, 0.6488], ["O", 0.8295, 0.0587, 0.8545], ["Zr", 0.9741, 0.6391, 0.7275], ["O", 0.646, 0.2027, 0.5182], ["O", 0.2843, 0.9537, 0.6418], ["Si", 0.1802, 0.6164, 0.6618], ["O", 0.8798, 0.7174, 0.7647], ["O", 0.1078, 0.3665, 0.8936], ["O", 0.1466, 0.9092, 0.7718], ["Si", 0.8039, 0.7698, 0.7978], ["O", 0.6582, 0.8171, 0.8711], ["Si", 0.5961, 0.3234, 0.5287], ["Si", 0.1602, 0.9628, 0.6248], ["Si", 0.2233, 0.1104, 0.5632], ["O", 0.6066, 0.9593, 0.7428], ["Zr", 0.3614, 0.8252, 0.6656], ["Zr", 0.9651, 0.0067, 0.5448], ["Zr", 0.839, 0.3818, 0.9293], ["Si", 0.5625, 0.6832, 0.7817], ["O", 0.9129, 0.0046, 0.9217], ["O", 0.1309, 0.0625, 0.5346], ["O", 0.6095, 0.2298, 0.854], ["O", 0.6298, 0.6208, 0.4608], ["O", 0.8826, 0.36, 0.9867], ["O", 0.0561, 0.7966, 0.7141], ["Si", 0.7942, 0.376, 0.5774], ["O", 0.6844, 0.0993, 0.6485], ["Zr", 0.1076, 0.4928, 0.7916]]}, "structure_after_r2scan": {"lattice_angstrom": [[12.272, 0.0, 0.0], [0.0, 12.272, 0.0], [0.0, 0.0, 35.174]], "sites_fractional": [["Ga", 0.0029, 0.042, 0.4393], ["Ga", 0.2224, 0.2355, 0.4371], ["Ga", 0.9775, 0.5125, 0.4392], ["Ga", 0.2523, 0.7399, 0.4185], ["Ga", 0.5483, 0.0425, 0.4383], ["Ga", 0.7541, 0.233, 0.4204], ["Ga", 0.6017, 0.4794, 0.4537], ["Ga", 0.6764, 0.7442, 0.4425], ["Sb", 0.1193, 0.3876, 0.3967], ["Sb", 0.3766, 0.1296, 0.3976], ["Sb", 0.1192, 0.8902, 0.3959], ["Sb", 0.3971, 0.6073, 0.3938], ["Sb", 0.6299, 0.3777, 0.39], ["Sb", 0.889, 0.1188, 0.3821], ["Sb", 0.6096, 0.8816, 0.391], ["Sb", 0.86, 0.6483, 0.3984], ["Ga", 0.0098, 0.2612, 0.3472], ["Ga", 0.2537, 0.0036, 0.3505], ["Ga", 0.9996, 0.7529, 0.351], ["Ga", 0.2536, 0.5057, 0.3499], ["Ga", 0.4921, 0.2495, 0.3496], ["Ga", 0.7477, 0.9927, 0.3475], ["Ga", 0.4929, 0.7453, 0.3476], ["Ga", 0.7591, 0.5102, 0.3498], ["Sb", 0.125, 0.125, 0.3053], ["Sb", 0.375, 0.375, 0.3053], ["Sb", 0.125, 0.625, 0.3053], ["Sb", 0.375, 0.875, 0.3053], ["Sb", 0.625, 0.125, 0.3053], ["Sb", 0.875, 0.375, 0.3053], ["Sb", 0.625, 0.625, 0.3053], ["Sb", 0.875, 0.875, 0.3053], ["Ga", 0.0, 0.0, 0.2617], ["Ga", 0.25, 0.25, 0.2617], ["Ga", 0.0, 0.5, 0.2617], ["Ga", 0.25, 0.75, 0.2617], ["Ga", 0.5, 0.0, 0.2617], ["Ga", 0.75, 0.25, 0.2617], ["Ga", 0.5, 0.5, 0.2617], ["Ga", 0.75, 0.75, 0.2617], ["Sb", 0.125, 0.375, 0.2181], ["Sb", 0.375, 0.125, 0.2181], ["Sb", 0.125, 0.875, 0.2181], ["Sb", 0.375, 0.625, 0.2181], ["Sb", 0.625, 0.375, 0.2181], ["Sb", 0.875, 0.125, 0.2181], ["Sb", 0.625, 0.875, 0.2181], ["Sb", 0.875, 0.625, 0.2181], ["Ga", 0.0, 0.25, 0.1744], ["Ga", 0.25, 0.0, 0.1744], ["Ga", 0.0, 0.75, 0.1744], ["Ga", 0.25, 0.5, 0.1744], ["Ga", 0.5, 0.25, 0.1744], ["Ga", 0.75, 0.0, 0.1744], ["Ga", 0.5, 0.75, 0.1744], ["Ga", 0.75, 0.5, 0.1744], ["Sb", 0.125, 0.125, 0.1308], ["Sb", 0.375, 0.375, 0.1308], ["Sb", 0.125, 0.625, 0.1308], ["Sb", 0.375, 0.875, 0.1308], ["Sb", 0.625, 0.125, 0.1308], ["Sb", 0.875, 0.375, 0.1308], ["Sb", 0.625, 0.625, 0.1308], ["Sb", 0.875, 0.875, 0.1308], ["Ga", 0.9998, 0.0012, 0.0873], ["Ga", 0.2573, 0.2412, 0.0858], ["Ga", 0.0066, 0.4981, 0.0878], ["Ga", 0.2541, 0.7435, 0.0892], ["Ga", 0.4995, 0.9992, 0.0854], ["Ga", 0.7562, 0.2411, 0.0887], ["Ga", 0.4942, 0.5054, 0.0856], ["Ga", 0.743, 0.754, 0.0853], ["Sb", 0.1322, 0.3701, 0.0453], ["Sb", 0.3879, 0.123, 0.0353], ["Sb", 0.1417, 0.878, 0.0469], ["Sb", 0.3583, 0.6193, 0.0411], ["Sb", 0.6243, 0.3638, 0.0476], ["Sb", 0.8675, 0.1121, 0.0427], ["Sb", 0.6075, 0.8672, 0.0398], ["Sb", 0.8757, 0.6199, 0.0438], ["Ga", 0.9895, 0.2554, 0.0076], ["Ga", 0.2888, 0.9572, 0.9978], ["Ga", 0.9958, 0.7681, 0.0107], ["Ga", 0.2843, 0.4462, 0.9971], ["Ga", 0.5492, 0.2301, 0.9931], ["Ga", 0.7151, 0.0117, 0.9984], ["Ga", 0.4669, 0.7479, 0.9938], ["Ga", 0.782, 0.4534, 0.0091], ["Si", 0.0031, 0.8944, 0.6953], ["Zr", 0.4964, 0.0838, 0.5382], ["O", 0.8619, 0.4082, 0.5408], ["O", 0.273, 0.0173, 0.8138], ["O", 0.2046, 0.8126, 0.8809], ["O", 0.6669, 0.5039, 0.8319], ["Zr", 0.888, 0.3367, 0.7637], ["O", 0.7876, 0.0365, 0.5409], ["O", 0.0766, 0.4231, 0.622], ["O", 0.1645, 0.3439, 0.7701], ["O", 0.4024, 0.019, 0.89], ["Si", 0.6334, 0.446, 0.7923], ["Zr", 0.5593, 0.8237, 0.6021], ["O", 0.9685, 0.8431, 0.9691], ["O", 0.4291, 0.1948, 0.8291], ["O", 0.0518, 0.1904, 0.9667], ["O", 0.9108, 0.0095, 0.4788], ["O", 0.6418, 0.744, 0.551], ["Zr", 0.9609, 0.5369, 0.6286], ["O", 0.2136, 0.9932, 0.9536], ["O", 0.8166, 0.197, 0.9137], ["O", 0.9429, 0.4926, 0.9112], ["O", 0.6816, 0.7257, 0.7921], ["O", 0.6918, 0.7737, 0.7091], ["Zr", 0.2075, 0.767, 0.7508], ["O", 0.1778, 0.08, 0.6092], ["O", 0.5912, 0.1122, 0.5857], ["O", 0.1946, 0.6981, 0.5462], ["Si", 0.0452, 0.4827, 0.8823], ["O", 0.8387, 0.7148, 0.8416], ["O", 0.2845, 0.7648, 0.8101], ["Si", 0.8916, 0.9817, 0.8208], ["O", 0.7407, 0.3922, 0.773], ["Zr", 0.1184, 0.1114, 0.9259], ["O", 0.9883, 0.9949, 0.7244], ["O", 0.8969, 0.6981, 0.6122], ["Zr", 0.7867, 0.7363, 0.6664], ["O", 0.1157, 0.6553, 0.6243], ["O", 0.8307, 0.452, 0.6118], ["O", 0.4844, 0.6799, 0.8191], ["Zr", 0.2689, 0.0194, 0.753], ["O", 0.253, 0.6974, 0.6851], ["O", 0.2697, 0.4191, 0.583], ["Zr", 0.7934, 0.7762, 0.5757], ["O", 0.2439, 0.2884, 0.6424], ["O", 0.5512, 0.4943, 0.8974], ["Si", 0.2618, 0.5321, 0.8682], ["O", 0.0694, 0.3859, 0.5225], ["O", 0.8065, 0.2442, 0.5898], ["Zr", 0.3121, 0.6594, 0.5109], ["O", 0.1266, 0.8734, 0.5934], ["Si", 0.8912, 0.0978, 0.8938], ["O", 0.6396, 0.837, 0.4826], ["O", 0.8701, 0.603, 0.6817], ["O", 0.1864, 0.2169, 0.8305], ["O", 0.9068, 0.0735, 0.7881], ["O", 0.7362, 0.3926, 0.8901], ["Zr", 0.788, 0.1377, 0.4935], ["O", 0.424, 0.754, 0.62], ["O", 0.2084, 0.3922, 0.9567], ["Si", 0.5507, 0.2286, 0.8166], ["Si", 0.7678, 0.7333, 0.8803], ["O", 0.2435, 0.2182, 0.9096], ["O", 0.6499, 0.1288, 0.9754], ["O", 0.4639, 0.2792, 0.5418], ["O", 0.1925, 0.015, 0.881], ["O", 0.9904, 0.2873, 0.8032], ["O", 0.9943, 0.5656, 0.5635], ["O", 0.8504, 0.7888, 0.9107], ["O", 0.008, 0.149, 0.8859], ["Si", 0.5831, 0.8323, 0.7246], ["O", 0.9327, 0.037, 0.5946], ["O", 0.0807, 0.9469, 0.6627], ["O", 0.418, 0.821, 0.8711], ["O", 0.3722, 0.8523, 0.9684], ["O", 0.1224, 0.6234, 0.7608], ["O", 0.6835, 0.1104, 0.4454], ["O", 0.5146, 0.9584, 0.6272], ["Si", 0.2163, 0.3499, 0.9138], ["Zr", 0.2998, 0.1435, 0.6548], ["Zr", 0.7761, 0.0862, 0.5987], ["O", 0.4536, 0.742, 0.5112], ["O", 0.0988, 0.1535, 0.4564], ["O", 0.3464, 0.6297, 0.8712], ["O", 0.4883, 0.0465, 0.4852], ["O", 0.2396, 0.5086, 0.8238], ["Zr", 0.5495, 0.4844, 0.9533], ["Si", 0.9781, 0.1, 0.7508], ["O", 0.0728, 0.5644, 0.6843], ["O", 0.5582, 0.2946, 0.9447], ["Zr", 0.3154, 0.3587, 0.5336], ["O", 0.5983, 0.1434, 0.7845], ["O", 0.258, 0.1131, 0.7058], ["O", 0.9364, 0.8253, 0.549], ["O", 0.5123, 0.7461, 0.7502], ["O", 0.3414, 0.0696, 0.5587], ["O", 0.4594, 0.1512, 0.6479], ["O", 0.5038, 0.8508, 0.6888], ["Si", 0.5445, 0.0242, 0.7757], ["O", 0.729, 0.6121, 0.8931], ["O", 0.5314, 0.6392, 0.9665], ["O", 0.7611, 0.9129, 0.9636], ["O", 0.8912, 0.8552, 0.6767], ["Zr", 0.0653, 0.7271, 0.575], ["O", 0.1037, 0.1314, 0.7667], ["Zr", 0.3015, 0.9034, 0.9116], ["Si", 0.3781, 0.7252, 0.8414], ["Si", 0.5655, 0.8083, 0.5189], ["O", 0.6788, 0.7231, 0.624], ["O", 0.5411, 0.9615, 0.8162], ["Si", 0.871, 0.8839, 0.9416], ["O", 0.1469, 0.5662, 0.8894], ["O", 0.9425, 0.1714, 0.5233], ["O", 0.5715, 0.401, 0.4948], ["O", 0.8145, 0.8901, 0.8017], ["O", 0.7371, 0.9053, 0.5985], ["O", 0.2007, 0.2306, 0.556], ["Si", 0.2091, 0.405, 0.6236], ["Zr", 0.5517, 0.9285, 0.8697], ["O", 0.2491, 0.2811, 0.4864], ["O", 0.5461, 0.3496, 0.7979], ["O", 0.3044, 0.4214, 0.8895], ["O", 0.4245, 0.0433, 0.758], ["Zr", 0.1646, 0.9024, 0.8355], ["O", 0.5802, 0.5465, 0.7685], ["O", 0.6195, 0.0405, 0.9025], ["Zr", 0.0868, 0.2269, 0.5111], ["O", 0.724, 0.4626, 0.9601], ["O", 0.4257, 0.4279, 0.9841], ["Si", 0.5609, 0.0821, 0.6305], ["O", 0.9649, 0.4746, 0.7525], ["O", 0.2994, 0.8771, 0.7231], ["O", 0.6616, 0.3777, 0.5632], ["Zr", 0.6448, 0.1929, 0.9095], ["Si", 0.669, 0.5029, 0.8775], ["O", 0.0054, 0.9302, 0.835], ["Zr", 0.3055, 0.1296, 0.8554], ["Si", 0.9725, 0.4742, 0.5296], ["Si", 0.1152, 0.2429, 0.7941], ["O", 0.9248, 0.2076, 0.7315], ["O", 0.337, 0.5016, 0.5104], ["O", 0.5326, 0.9126, 0.5473], ["O", 0.957, 0.5371, 0.4889], ["O", 0.2296, 0.6979, 0.4663], ["O", 0.8279, 0.2699, 0.4644], ["O", 0.0129, 0.4914, 0.8379], ["O", 0.256, 0.5046, 0.6505], ["O", 0.8328, 0.0451, 0.8566], ["Zr", 0.9747, 0.6274, 0.7283], ["O", 0.6406, 0.1996, 0.5183], ["O", 0.2827, 0.9495, 0.6446], ["Si", 0.1804, 0.6069, 0.6619], ["O", 0.8834, 0.7057, 0.7667], ["O", 0.0967, 0.3631, 0.8935], ["O", 0.1503, 0.8965, 0.7743], ["Si", 0.807, 0.7579, 0.7995], ["O", 0.6645, 0.8131, 0.8744], ["Si", 0.5903, 0.3188, 0.5297], ["Si", 0.159, 0.9535, 0.6267], ["Si", 0.2156, 0.1015, 0.564], ["O", 0.6106, 0.9462, 0.7461], ["Zr", 0.3634, 0.8196, 0.667], ["Zr", 0.955, 0.0003, 0.5415], ["Zr", 0.8469, 0.3776, 0.9298], ["Si", 0.5655, 0.6715, 0.7834], ["O", 0.9205, 0.9985, 0.9236], ["O", 0.1231, 0.0526, 0.5355], ["O", 0.6223, 0.2285, 0.8551], ["O", 0.6401, 0.6149, 0.4626], ["O", 0.887, 0.3567, 0.9871], ["O", 0.0587, 0.7871, 0.7159], ["Si", 0.79, 0.3697, 0.5777], ["O", 0.6824, 0.0902, 0.6475], ["Zr", 0.1106, 0.4833, 0.7924]]}, "definitions": "The barrier for holes is the channel's valence edge less the insulator's, and that for electrons is the insulator's conduction edge less the channel's. By our own rule, the glass's valence edge passes over one filled level for every 20 anions, which in oxides usually puts it 0.2 to 0.7 eV under the highest, and with nitrogen can put it further. Its conduction edge passes over up to as many empty levels that are spread over fewer than ten atoms.", "run_times": ["r²SCAN and HSE06 on the channel's crystal in our DFT code (8 atoms): 64 s on 16 vCPUs (AMD EPYC).", "melt, quench and vibrations of the glass with PET-MAD, 6 runs (108 atoms): 3,154 to 3,234 s each on 4 vCPUs (AMD EPYC).", "r²SCAN relaxation of the glass in our DFT code, 6 runs (108 atoms): 109 to 678 s each on 16 vCPUs (AMD EPYC, Intel Xeon).", "levels of the glass in our DFT code, once with HSE06 and twice with dielectric-dependent PBE0, 6 runs (108 atoms): 219 to 726 s each on 16 vCPUs (AMD EPYC, Intel Xeon).", "melt and quench of the insulator on the channel with PET-MAD, 10 runs (262 atoms): 1,162 to 1,742 s each on 16 vCPUs (AMD EPYC).", "r²SCAN relaxation of the stack in our DFT code, 10 runs (262 atoms): 346 to 1,189 s each on 16 vCPUs (AMD EPYC, Intel Xeon)."]}